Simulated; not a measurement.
{"formula": "SrS2", "space_group": "C2/c", "property": "electric field gradients and quadrupole couplings", "method": {"name": "r²SCAN+rVV10", "program": "dft", "known_error": "In our tests on 74 crystals, 83 quadrupole couplings of various elements lay typically 10% from the measured ones, and within 25% four times in five, though small ones can be far off."}, "notes": ["The gradients are for atoms at rest. Vzz is the tensor's principal value of largest size. A coupling is the size of eQVzz/h, for the isotope's tabulated quadrupole moment Q (Stone, IAEA, INDC(NDS)-0833, 2021).", "The remaining notes are on the crystal's structure and ground state.", "The gap in r²SCAN+rVV10 is typically 20 to 30% too narrow, by our tests."], "caution": "The crystal's structure or ground state is in some doubt; see the notes after the results.", "structure": {"cell": {"a": 9.04, "b": 4.529, "c": 8.411, "beta": 118.46}, "sites": [["Sr", "4e", 0, 0.1357, 0.25], ["S", "8f", 0.1605, 0.3641, 0.0247]], "relaxed_in": "r²SCAN+rVV10", "starting_structure": "a calculated one from the Alexandria database"}, "values": {"sites": {"Sr": {"Vzz_1e21_V_per_m2": -1.35, "asymmetry": 0.27, "isotope": "87Sr", "quadrupole_coupling_size_MHz": 9.96, "highest_NQR_line_MHz": 1.65}, "S": {"Vzz_1e21_V_per_m2": 26.9, "asymmetry": 0.08, "Vzz_axis": "towards a neighbouring S", "isotope": "33S", "quadrupole_coupling_size_MHz": 45.1, "highest_NQR_line_MHz": 22.6}}}, "ground_state": {"method": "r²SCAN+rVV10", "program": "dft", "energy_above_hull_meV_per_atom": 18, "magnetic_order": "none"}, "notes_on_the_results": {"notes": ["Among the atoms of S, Vzz lies along 2 different directions.", "By Löwdin's projections, S's p orbital along the axis of Vzz holds 1.04 electrons, and the two across it 1.73 each on average. These counts move charge from anions to cations, so they compare only between sites with like neighbours, and to about 0.03 electron. In our tests such counts followed large changes of a gradient, but not always those of about 10%.", "The remaining notes are on the crystal's structure and ground state.", "Another structure of this formula, a measured one (COD 2107167) in space group I4/mcm, lies 14 meV per atom below the crystal."]}, "run_times": {"this_property": ["r²SCAN+rVV10 single point with electric field gradients (6 atoms, 256 k-points): 9 s on 4 vCPUs (AMD EPYC).", "r²SCAN+rVV10 single point (6 atoms, 256 k-points): 13 s on 4 vCPUs (AMD EPYC).", "Together these used 88 vCPU-seconds."]}}